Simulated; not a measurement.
{"material": "amorphous SiO₂/largely crystalline HfO₂ with an oxide layer of 50% Ac and 50% Sn", "family": "dipole layers between amorphous silica and largely crystalline hafnia", "design": {"dopant": "Ac", "codopant": "Sn", "share": 50}, "added_cations_1e14_per_cm2": {"Ac": 3.63, "Sn": 3.63}, "method": "Learned potentials made this structure. NEP89 quenched the two films, and PET-MAD relaxed them, and then, with every mass set to 25 u, melted the middle of the stack at 5000 K, held it at 3200 K for 4.5 ps, cooled it to 1400 K in 9 ps and then to 100 K, and relaxed it. r²SCAN at 500 eV (PAW, Γ point, dipole correction) then relaxed it for up to 12 steps, towards 0.12 eV/Å. Atoms tagged 0 stayed where the potentials put them, and those tagged 2 moved as one body. The undoped stacks' and crystalline oxides' values were calculated beforehand in the DFT code, with the same PAW files. A threshold shift is the vacuum step of a blank, which is the same stack with a layer of HfO₂, less this stack's.", "check_against_measurements": "This method missed its check: for six elements, differences between mean shifts were 0.32 V off, where 0.25 was allowed and predicting no change gives 0.44. That supports a large change's direction, and not its size. The other quantities are unchecked. No measured shift was compared for Ac. No measured shift was compared for Sn.", "limits": "There is no silicon channel, gate metal or fixed charge, and the layer was put at the interface by hand. The potentials have no explicit long-range electrostatics. PET-MAD's energies favour large dipoles more than r²SCAN's do, so it probably exaggerates differences between layers. The slab's free faces can set its gap. The melt's height is fixed by an assumed volume for each oxide, which the added thickness mostly repeats.", "note": "This is one small glass. Its step scatters from glass to glass by 0.6 to 1.2 V, depending on the layer, so only the mean of many is a prediction. A state's shares are as the DFT code divides it among the atoms, and another division would give other shares.", "zero_of_the_shifts": "The blank only adds HfO₂ to HfO₂, which should shift nothing, yet its vacuum step lies 0.26 ± 0.05 V from that of the stack with no layer, for an unknown cause. So the zero of these shifts is unsure by about that much, and those from the blank were mostly more negative than the measured ones.", "threshold_shift_of_all_cells_V": {"mean": -0.503, "standard_error": 0.077, "cells": 111, "mean_from_the_stack_with_no_layer": -0.244}, "left_out_of_the_mean_because": "the gap was under 0.2 eV", "r2SCAN": {"vacuum_step_hafnia_less_silica_eV": -0.96, "slab_gap_eV": 0.007, "highest_filled_state_shares": {"O": 0.7, "Si": 0.02, "Hf": 0.01, "Sn": 0.25, "Ac": 0.01}, "lowest_empty_state_shares": {"O": 0.96, "Si": 0.0, "Hf": 0.04, "Sn": 0.0, "Ac": 0.0}, "threshold_shift_V": -1.425, "largest_force_left_eV_per_angstrom": 0.077, "dopants": {"Ac": {"effective_coordination_number": 5.76, "oxygen_bond_angstrom": 2.557, "share_of_its_oxygens_on_Si": 0.46, "share_of_its_oxygens_on_Hf": 0.67}, "Sn": {"effective_coordination_number": 4.15, "oxygen_bond_angstrom": 2.034, "share_of_its_oxygens_on_Si": 0.59, "share_of_its_oxygens_on_Hf": 0.41}}, "Si_O_Si_bridges": 37, "oxygens_on_one_Si": 22, "O_O_bonds": 0}, "structure_from_the_learned_potentials": {"cell_angstrom": [10.5, 10.5, 30.0], "elements": "O Si Si Si O O O Si O O O Si Si O Si O Si Si Si O Si O O Si O O O Si Si O O O O O Si O O Si O O Si O O O O Si O O Si O O O O Si O Si O O O Si Si O O Si O O O O O O O O Hf O O Hf O O O O Hf O O Hf Hf O Hf O O O Hf O Hf O O O O O Hf O Hf O O O Hf O O Hf O O Hf Hf O O Hf O O O O Hf Hf O O O O Hf O Hf O O Hf O O O Hf O O O Hf O Hf O O Hf O O Sn O Ac O O Sn O O O O Sn O Ac Ac O Ac O Sn O O", "tags": "1110001111100100011011100101100111000101100000110010101100000111001000012121221112122112221111122121211122121111212222112211112222121122222211211111111111111111111111", "positions_angstrom": [[3.492, 3.628, 13.179], [5.505, 4.86, 10.924], [6.489, 7.173, 9.31], [1.159, 3.825, 6.108], [6.919, 7.622, 6.124], [6.469, 1.469, 6.345], [10.305, 4.402, 10.133], [0.233, 5.261, 11.49], [9.474, 9.908, 18.142], [3.038, 2.345, 15.394], [4.862, 9.002, 17.606], [8.874, 3.632, 6.434], [10.361, 4.846, 8.609], [1.098, 0.262, 15.892], [3.841, 4.795, 5.912], [1.033, 4.197, 7.695], [7.846, 0.888, 7.023], [8.164, 0.488, 10.19], [3.412, 10.037, 10.381], [4.77, 3.497, 5.513], [1.063, 9.192, 15.471], [9.791, 0.776, 10.248], [5.611, 7.739, 15.577], [8.081, 8.376, 7.008], [1.217, 0.791, 8.345], [4.175, 1.59, 17.501], [1.856, 8.238, 7.526], [6.465, 6.37, 15.86], [0.53, 10.49, 9.535], [8.982, 2.022, 6.727], [10.392, 9.069, 8.977], [6.502, 4.131, 11.978], [5.944, 8.1, 10.507], [10.225, 8.421, 15.917], [2.26, 1.358, 7.242], [3.602, 4.779, 7.511], [3.718, 9.927, 8.735], [2.716, 2.3, 13.746], [2.317, 4.683, 5.32], [7.392, 1.438, 11.254], [6.952, 8.578, 11.701], [7.567, 8.204, 8.567], [1.594, 2.268, 6.093], [10.159, 4.002, 5.482], [4.715, 6.122, 5.59], [6.066, 3.047, 6.396], [6.633, 5.745, 10.1], [8.025, 9.506, 10.874], [0.318, 7.854, 8.001], [0.245, 6.421, 8.775], [1.756, 10.343, 10.574], [8.157, 9.908, 6.466], [7.692, 7.32, 12.428], [4.162, 3.597, 8.453], [9.57, 4.681, 12.484], [3.079, 5.108, 12.635], [7.372, 3.883, 5.872], [3.384, 2.216, 8.054], [7.768, 0.681, 8.608], [3.17, 9.232, 7.359], [5.41, 7.195, 6.6], [4.46, 3.964, 10.003], [3.514, 8.803, 11.372], [5.763, 9.192, 16.277], [5.585, 6.609, 8.115], [2.811, 0.039, 6.466], [4.434, 0.764, 10.739], [9.612, 7.793, 6.88], [8.996, 4.578, 7.756], [4.389, 8.449, 6.668], [5.712, 3.369, 7.968], [4.383, 5.701, 11.777], [4.212, 0.013, 24.252], [9.284, 6.313, 19.108], [5.684, 0.014, 22.867], [8.254, 0.684, 17.208], [2.919, 8.77, 24.624], [8.204, 7.012, 22.672], [3.706, 8.648, 19.85], [6.863, 8.837, 21.093], [2.153, 1.398, 17.171], [8.208, 3.513, 22.674], [5.692, 6.816, 19.739], [4.212, 3.514, 24.254], [6.796, 5.266, 23.158], [7.33, 5.212, 21.072], [2.816, 8.223, 18.019], [5.679, 7.014, 22.865], [0.113, 1.763, 24.675], [0.112, 8.765, 24.677], [5.022, 1.65, 15.463], [9.415, 8.286, 20.706], [8.107, 3.448, 20.483], [6.424, 3.754, 19.058], [7.136, 1.803, 20.99], [2.959, 0.014, 22.666], [5.36, 8.762, 24.68], [8.378, 4.106, 14.579], [9.464, 3.513, 24.255], [3.37, 6.371, 18.087], [1.546, 5.268, 23.153], [1.427, 8.886, 21.024], [7.293, 9.656, 16.25], [1.243, 2.804, 18.13], [1.549, 1.765, 23.151], [0.428, 7.017, 22.862], [6.758, 0.21, 18.716], [6.799, 1.764, 23.16], [1.683, 1.643, 20.92], [1.356, 5.359, 20.867], [9.198, 7.909, 17.615], [0.498, 7.155, 20.317], [5.684, 3.514, 22.868], [2.457, 8.539, 16.059], [1.548, 8.766, 23.15], [0.433, 0.015, 22.861], [0.111, 5.265, 24.677], [5.357, 5.265, 24.68], [1.33, 9.002, 13.849], [5.646, 1.854, 18.905], [9.462, 7.014, 24.254], [8.21, 0.008, 22.674], [8.498, 2.146, 18.634], [4.664, 0.521, 20.118], [3.829, 1.111, 13.415], [7.738, 7.065, 20.39], [2.957, 3.516, 22.67], [9.467, 0.011, 24.254], [8.17, 5.266, 24.628], [8.173, 1.766, 24.629], [2.794, 10.401, 20.49], [2.917, 5.27, 24.624], [6.508, 2.095, 16.776], [10.045, 3.338, 20.331], [6.798, 8.764, 23.158], [2.952, 7.023, 22.668], [0.432, 3.516, 22.862], [2.92, 1.767, 24.623], [4.209, 7.016, 24.253], [5.361, 1.764, 24.68], [5.672, 9.091, 19.509], [0.204, 6.863, 11.578], [8.17, 8.763, 24.63], [4.843, 5.296, 18.816], [9.112, 1.848, 15.848], [7.459, 8.169, 18.633], [7.702, 5.323, 13.099], [6.093, 9.529, 12.699], [8.214, 3.964, 16.962], [4.88, 10.196, 15.36], [6.38, 1.804, 13.928], [10.412, 8.697, 12.325], [2.161, 10.4, 18.544], [2.799, 6.209, 13.731], [5.86, 5.349, 16.981], [1.763, 4.794, 11.721], [5.626, 0.997, 12.288], [0.853, 7.742, 18.454], [9.301, 0.18, 20.444], [9.292, 2.217, 13.547], [3.618, 3.807, 19.532], [3.736, 8.301, 13.62], [1.173, 2.179, 13.416], [1.6, 3.501, 20.003], [6.275, 5.711, 14.403], [8.015, 6.617, 16.352]]}, "structure_after_r2SCAN": {"cell_angstrom": [10.5, 10.5, 30.0], "elements": "O Si Si Si O O O Si O O O Si Si O Si O Si Si Si O Si O O Si O O O Si Si O O O O O Si O O Si O O Si O O O O Si O O Si O O O O Si O Si O O O Si Si O O Si O O O O O O O O Hf O O Hf O O O O Hf O O Hf Hf O Hf O O O Hf O Hf O O O O O Hf O Hf O O O Hf O O Hf O O Hf Hf O O Hf O O O O Hf Hf O O O O Hf O Hf O O Hf O O O Hf O O O Hf O Hf O O Hf O O Sn O Ac O O Sn O O O O Sn O Ac Ac O Ac O Sn O O", "tags": "1110001111100100011011100101100111000101100000110010101100000111001000012121221112122112221111122121211122121111212222112211112222121122222211211111111111111111111111", "positions_angstrom": [[3.462, 3.607, 13.169], [5.462, 4.862, 10.93], [6.493, 7.168, 9.307], [1.159, 3.825, 6.108], [6.919, 7.622, 6.124], [6.469, 1.469, 6.345], [10.264, 4.396, 10.131], [0.206, 5.243, 11.476], [9.397, 9.83, 18.077], [2.97, 2.292, 15.36], [4.793, 9.065, 17.591], [8.874, 3.632, 6.434], [10.361, 4.846, 8.609], [1.006, 0.215, 15.837], [3.841, 4.795, 5.912], [1.033, 4.197, 7.695], [7.846, 0.888, 7.023], [8.194, 0.495, 10.173], [3.422, 10.04, 10.368], [4.77, 3.497, 5.513], [0.992, 9.153, 15.407], [9.814, 0.78, 10.249], [5.498, 7.708, 15.652], [8.081, 8.376, 7.008], [1.217, 0.791, 8.345], [4.11, 1.55, 17.454], [1.856, 8.238, 7.526], [6.4, 6.356, 15.765], [0.55, 10.48, 9.539], [8.982, 2.022, 6.727], [10.392, 9.069, 8.977], [6.462, 4.115, 11.976], [5.982, 8.108, 10.518], [10.164, 8.352, 15.848], [2.26, 1.358, 7.242], [3.602, 4.779, 7.511], [3.718, 9.927, 8.735], [2.685, 2.268, 13.704], [2.317, 4.683, 5.32], [7.402, 1.415, 11.25], [7.002, 8.593, 11.682], [7.567, 8.204, 8.567], [1.594, 2.268, 6.093], [10.159, 4.002, 5.482], [4.715, 6.122, 5.59], [6.066, 3.047, 6.396], [6.606, 5.75, 10.125], [8.1, 9.496, 10.857], [0.318, 7.854, 8.001], [0.245, 6.421, 8.775], [1.77, 10.321, 10.58], [8.157, 9.908, 6.466], [7.844, 7.361, 12.385], [4.162, 3.597, 8.453], [9.544, 4.724, 12.5], [3.035, 5.085, 12.641], [7.372, 3.883, 5.872], [3.384, 2.216, 8.054], [7.768, 0.681, 8.608], [3.17, 9.232, 7.359], [5.41, 7.195, 6.6], [4.441, 3.957, 10.005], [3.579, 8.785, 11.323], [5.707, 9.187, 16.262], [5.585, 6.609, 8.115], [2.811, 0.039, 6.466], [4.442, 0.772, 10.73], [9.612, 7.793, 6.88], [8.996, 4.578, 7.756], [4.389, 8.449, 6.668], [5.712, 3.369, 7.968], [4.334, 5.699, 11.782], [4.109, -0.074, 24.211], [9.19, 6.214, 19.022], [5.581, -0.072, 22.826], [8.195, 0.66, 17.15], [2.816, 8.684, 24.583], [8.101, 6.926, 22.632], [3.637, 8.554, 19.805], [6.793, 8.737, 21.05], [2.091, 1.345, 17.113], [8.104, 3.427, 22.633], [5.666, 6.744, 19.598], [4.109, 3.427, 24.214], [6.693, 5.18, 23.118], [7.213, 5.137, 21.036], [2.764, 8.185, 17.939], [5.576, 6.928, 22.824], [0.01, 1.676, 24.634], [0.009, 8.678, 24.636], [4.983, 1.636, 15.426], [9.352, 8.157, 20.646], [7.958, 3.369, 20.453], [6.379, 3.701, 18.99], [6.966, 1.761, 20.954], [2.856, -0.072, 22.625], [5.257, 8.676, 24.639], [8.232, 4.142, 14.571], [9.361, 3.427, 24.214], [3.364, 6.343, 17.944], [1.442, 5.181, 23.112], [1.346, 8.8, 20.976], [7.251, 9.61, 16.235], [1.215, 2.762, 18.099], [1.446, 1.679, 23.111], [0.325, 6.93, 22.821], [6.767, 0.179, 18.732], [6.696, 1.677, 23.119], [1.641, 1.578, 20.883], [1.237, 5.238, 20.82], [9.146, 7.867, 17.558], [0.448, 7.081, 20.259], [5.581, 3.428, 22.827], [2.396, 8.524, 15.983], [1.445, 8.68, 23.11], [0.33, -0.071, 22.82], [0.008, 5.178, 24.637], [5.254, 5.178, 24.64], [1.216, 8.93, 13.773], [5.582, 1.791, 18.856], [9.359, 6.928, 24.214], [8.107, -0.079, 22.633], [8.479, 2.09, 18.704], [4.582, 0.44, 20.048], [3.843, 1.11, 13.405], [7.671, 6.969, 20.342], [2.854, 3.43, 22.63], [9.364, -0.075, 24.213], [8.067, 5.18, 24.587], [8.07, 1.68, 24.588], [2.72, 10.306, 20.443], [2.814, 5.183, 24.583], [6.483, 1.99, 16.796], [9.967, 3.186, 20.288], [6.694, 8.678, 23.117], [2.849, 6.937, 22.628], [0.328, 3.43, 22.821], [2.817, 1.68, 24.582], [4.106, 6.929, 24.212], [5.258, 1.677, 24.64], [5.602, 9.052, 19.478], [0.216, 6.86, 11.502], [8.067, 8.677, 24.59], [4.793, 5.232, 18.672], [9.097, 1.872, 15.884], [7.388, 8.127, 18.59], [7.663, 5.325, 13.061], [6.156, 9.524, 12.702], [8.239, 4.009, 16.947], [4.861, 10.186, 15.314], [6.391, 1.768, 13.928], [10.207, 8.518, 12.414], [2.126, 10.341, 18.487], [2.72, 6.157, 13.755], [5.824, 5.25, 16.825], [1.726, 4.774, 11.711], [5.63, 0.98, 12.278], [0.814, 7.668, 18.402], [9.165, 0.072, 20.432], [9.237, 2.223, 13.517], [3.581, 3.784, 19.482], [3.751, 8.23, 13.599], [1.153, 2.132, 13.345], [1.602, 3.41, 19.967], [6.199, 5.925, 14.221], [7.938, 6.613, 16.279]]}, "run_times": ["melt and quench of 2 cells with the learned potential PET-MAD, 64 runs (166 atoms): 2,729 to 7,114 s each on 4 vCPUs (AMD EPYC, Intel Xeon).", "r²SCAN relaxation, 127 runs (166 atoms): 375 to 3,554 s each on 16 vCPUs (AMD EPYC, Intel Xeon).", "HSE06 single point, 3 runs (166 atoms): 745 to 1,917 s each on 16 vCPUs (AMD EPYC, Intel Xeon)."]}